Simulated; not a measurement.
{"molecule": "MoCp(NH2)2", "what": "How diamido(cyclopentadienyl)molybdenum ionises, takes up an electron and breaks into ions, in the gas", "formula": "C5H9MoN2", "ligands": {"Cp": "cyclopentadienyl", "NH2": "amido"}, "about": "Each species is calculated as one molecule in vacuum, in its lowest form found. Molecules are chosen to fill series, and some have never been made.", "series": ["The ions of MCp(NH2)2, in the gas", "The ions of MoCpX2, in the gas", "The ions of MoCpₙ(NH2)2, in the gas", "The ions of MoCp₃₋ₙ(NH2)ₙ, in the gas", "The ions of MoCp(NH2)ₙ, in the gas", "Ions by the loss of Cp from MCp(NH2)2, in the gas", "Ions by the loss of Cp from MoCpX2, in the gas", "Ions by the loss of Cp from MoCp(NH2)ₙ, in the gas", "Ions by the loss of NH2 from MCp(NH2)2, in the gas", "Ions by the loss of X from MoCpX2, in the gas", "Ions by the loss of NH2 from MoCpₙ(NH2)2, in the gas", "Ions by the loss of NH2 from MoCp₃₋ₙ(NH2)ₙ, in the gas"], "method": {"program": "PySCF 2.15.1, with density fitting. Our own code converges most of its orbitals, by direct minimisation, moves the atoms, and does some of its sums in a faster order.", "structures": "Relaxed in ωB97X-D3(BJ) and def2-TZVP (def2-SVP on C and H past 12 atoms), with core potentials beyond Kr, and with diffuse s and p functions for an anion. Differences of its forces gave the harmonic vibrations. Hirshfeld's charges and spins rest on spherical, spin-restricted Hartree–Fock atoms in their ground configurations, with fractional fillings.", "search": "A neutral's shapes, conformers and spins were searched with the learned potential OrbMol-v2, and then with DFT. Each ion was relaxed in its likely spins, first in def2-SVP, from the neutral's structure, from forms that the potential proposed and, with up to 8 atoms, from stretched and bent ones. It's the lowest form that any start reached, even if its bonds changed. Other isomers weren't searched for, and may lie lower.", "energies": "Differences of single points on those structures, with all electrons and scalar relativity (X2C), in x2c-TZVPPall with diffuse s, p and d functions (on H, x2c-TZVPall with a diffuse s). Each electronic state is the lowest found in ωB97X-D3(BJ), and the other methods start from it. Open shells are unrestricted, and so is a singlet where that was found to lower it. The main method is ωB97M-V, whose VV10 term is added after convergence, and B2GP-PLYP is a double hybrid. Each species has the spin that is lowest in ωB97M-V, unless all three other functionals put another lower. PBE0, and r²SCAN more so, tend to spread a hole or an extra electron too widely, which makes such ions too stable. An anion counts only if it holds its electron, in ωB97M-V and at its own structure, since the energy of one that doesn't depends on the basis.", "CCSD(T)": "On BHandHLYP's determinant of the same state, in x2c-QZVPPall with diffuse s to f functions (on H, x2c-TZVPPall with diffuse s and p). The empty orbitals are cut to the natural ones with fillings over about 10⁻⁴, and MP2 adds the rest. The valence is correlated, with the outer core of groups 1 to 12 and the filled d shell of groups 13 and 14. It isn't extrapolated to a complete basis.", "shared_terms": "Every method's value includes the same spin–orbit shift, from two-component X2C with Boettger's screening, in a split-valence basis, with 30% exact and 70% non-collinear Slater exchange, whose spin part is scaled where a transition metal's spin would otherwise change. In tests that scaling itself lowered a state by up to 0.14 eV (2% of an ionisation energy), and which states had it isn't recorded. The shift can also miss much of a degenerate level's lowering, which matters most in small radicals of heavy metals. Adiabatic values and thresholds are for 0 K, with the same unscaled zero-point energies. Vertical ones have none. An affinity is positive where the anion lies below the neutral.", "neutrals_whose_search_was_refined_in_PBE0-D3(BJ)_in_dft": ["Cp", "NH2"]}, "checks_against_measurements": ["On 24 measured vertical ionisation energies of transition metals' compounds (d⁰ and d¹⁰ halides and oxides, metallocenes and two carbonyls), ωB97M-V is off by a mean of 0.22 eV (2.3%), which passes the limit of 5% that was set beforehand, as do its trends. It had no case like this one, so this counts as unchecked.", "On 23 measured adiabatic ionisation energies of transition metals' compounds (small oxides, carbonyls, Cp compounds and three monofluorides), ωB97M-V is off by a mean of 0.22 eV (2.9%), which passes the limit of 5% that was set beforehand, as do its trends. It had no case like this one, so this counts as unchecked.", "On 36 measured adiabatic electron affinities of transition metals' compounds (mostly oxides and carbonyls, with only two halides), ωB97M-V is off by a mean of 0.20 eV (9.8%), which passes the limit of 12% that was set beforehand, as do its trends. It had no case like this one, so this counts as unchecked.", "On 14 measured vertical detachment energies (two thirds of them of metal halides' closed-shell anions), ωB97M-V is off by a mean of 0.13 eV (2.7%), but that is too few to judge. It gave no value for 1 more. Its mean signed error is -2.0%, and its largest is 0.22 eV. Its differences between related molecules are 17% off, and 5 of the 5 that are clearly not zero have the right sign. The other methods' mean errors are PBE0-D3(BJ) 11.1% on 14, r²SCAN-D4 15.0% on 14, B2GP-PLYP-D3(BJ) 5.4% on 14, CCSD(T) 1.2% on 14.", "On 16 measured thresholds of dissociative ionisation (of halomethanes, three hydrides and three carbonyls), ωB97M-V is off by a mean of 0.25 eV (2.1%), which passes the limit of 3% that was set beforehand, as do its trends. It had no case like this one, so this counts as unchecked.", "Vertical affinities and the other thresholds have no check of their own."], "check_of_the_search": "120 of these molecules, of up to 25 atoms, were drawn at random and calculated again from other starts, with twice the search. Of 63 main-group ones, 59 kept their ionisation energies and adiabatic affinity within 0.05 eV (about 0.5% of an ionisation energy), and in 1 a value changed by over 0.2 eV or only one search found the ion. Of 57 with a transition metal, 54 kept their ionisation energies and adiabatic affinity within 0.05 eV (about 0.5% of an ionisation energy), and in none a value changed by over 0.2 eV or only one search found the ion.", "check_in_a_second_code": "Psi4 1.11 repeated ωB97M-V's single points for 56 small molecules drawn at random, from its own first guess and with no search for the electronic state. Of 99 adiabatic ionisation energies and affinities, 88 agree within 0.02 eV (about 0.2% of an ionisation energy, or 1% of an affinity), and 9 differ by over 0.1 eV. In 8 of those Psi4's total energies are the higher, as they would be if it stopped in a higher state. The median difference is 0.3 meV. ", "doubts": ["Some of these results are doubtful; see the notes after them."], "ionisation": {"vertical_ionisation_energy": {"eV": {"ωB97M-V": 6.34, "PBE0-D3(BJ)": 6.22, "r²SCAN-D4": 6.1, "B2GP-PLYP-D3(BJ)": 6.27, "CCSD(T)": 6.16}, "agreement": "They agree on its sign, and span 0.24 eV (4% of ωB97M-V's).", "of_which_eV": {"spin–orbit": 0.0}}, "adiabatic_ionisation_energy": {"eV": {"ωB97M-V": 5.99, "PBE0-D3(BJ)": 5.88, "r²SCAN-D4": 5.81, "B2GP-PLYP-D3(BJ)": 5.79, "CCSD(T)": 5.89}, "agreement": "They agree on its sign, and span 0.20 eV (3% of ωB97M-V's).", "of_which_eV": {"zero-point": 0.08, "spin–orbit": 0.0}}, "the_ion's_relaxation_from_the_neutral's_structure_in_ωB97M-V_eV": -0.42, "the_orbital_that_is_emptied_in_ωB97M-V": {"percent_on": {"N 2p": 48, "Mo 4d": 46, "C 2p": 4}, "rms_radius_Å": 1.7, "without_that_electron_it_is_a": "triplet"}}, "attachment": {"vertical_electron_affinity": {"eV": {"ωB97M-V": 0.3, "PBE0-D3(BJ)": 0.13, "r²SCAN-D4": 0.14, "B2GP-PLYP-D3(BJ)": 0.3, "CCSD(T)": 0.35}, "agreement": "They agree on its sign, and span 0.22 eV (73% of ωB97M-V's).", "of_which_eV": {"spin–orbit": 0.0}}, "adiabatic_electron_affinity": {"eV": {"ωB97M-V": 0.47, "PBE0-D3(BJ)": 0.31, "r²SCAN-D4": 0.32, "B2GP-PLYP-D3(BJ)": 0.48, "CCSD(T)": 0.55}, "agreement": "They agree on its sign, and span 0.24 eV (51% of ωB97M-V's).", "of_which_eV": {"zero-point": 0.11, "spin–orbit": 0.0}}, "anion's_vertical_detachment_energy": {"eV": {"ωB97M-V": 0.49, "PBE0-D3(BJ)": 0.34, "r²SCAN-D4": 0.34, "B2GP-PLYP-D3(BJ)": 0.5, "CCSD(T)": 0.55}, "agreement": "They agree on its sign, and span 0.21 eV (43% of ωB97M-V's).", "of_which_eV": {"spin–orbit": 0.0}}, "the_ion's_relaxation_from_the_neutral's_structure_in_ωB97M-V_eV": -0.07, "the_extra_electron's_orbital_in_the_relaxed_anion_in_ωB97M-V": {"percent_on": {"Mo 4d": 74, "Mo 5s": 15, "C 2p": 7}, "rms_radius_Å": 1.7, "without_that_electron_it_is_a": "quartet"}}, "breaking": {"a_threshold_is": "The least energy that an electron has to bring, for two parts at rest in their lowest forms. An ion can appear later than that, since no barrier or rate of breaking is calculated, and attachment happens only at the molecule's resonances, which aren't calculated either. A negative threshold means that the step gives out energy. To break a bond into neutrals or an ion pair, an electron usually has to excite the molecule first, which can take several eV more than the energy given. Only the breaks that are listed were calculated, and another, such as one within a ligand or the loss of H2 or HX, may need less.", "breaks": [{"parts": [{"species": "Mo(NH2)2", "name": "diamidomolybdenum", "spins": {"Mo(NH2)2": "quintet", "Mo(NH2)2⁺": "quartet", "Mo(NH2)2⁻": "quartet"}, "in_ωB97M-V_eV": {"adiabatic ionisation energy": 6.84, "adiabatic electron affinity": 0.54}}, {"species": "Cp", "name": "cyclopentadienyl radical", "spins": {"Cp": "doublet", "Cp⁺": "triplet", "Cp⁻": "singlet"}, "in_ωB97M-V_eV": {"adiabatic ionisation energy": 8.32, "adiabatic electron affinity": 1.78}}], "thresholds": [{"bond dissociation energy at 0 K": "MoCp(NH2)2 → Mo(NH2)2 + Cp", "eV": {"ωB97M-V": 3.45, "PBE0-D3(BJ)": 3.33, "r²SCAN-D4": 3.25, "B2GP-PLYP-D3(BJ)": 3.56, "CCSD(T)": 3.5}, "agreement": "They agree on its sign, and span 0.31 eV (9% of ωB97M-V's).", "of_which_eV": {"zero-point": -0.22, "spin–orbit": 0.0}}, {"dissociative ionisation": "e⁻ + MoCp(NH2)2 → Mo(NH2)2⁺ + Cp + 2 e⁻", "eV": {"ωB97M-V": 10.29, "PBE0-D3(BJ)": 10.15, "r²SCAN-D4": 10.03, "B2GP-PLYP-D3(BJ)": 10.36, "CCSD(T)": 10.4}, "agreement": "They agree on its sign, and span 0.37 eV (4% of ωB97M-V's).", "of_which_eV": {"zero-point": -0.2, "spin–orbit": 0.0}, "dissociation_energy_of_MoCp(NH2)2⁺_into_these_in_ωB97M-V_eV": 4.3}, {"dissociative ionisation": "e⁻ + MoCp(NH2)2 → Mo(NH2)2 + Cp⁺ + 2 e⁻", "eV": {"ωB97M-V": 11.77, "PBE0-D3(BJ)": 11.58, "r²SCAN-D4": 11.44, "B2GP-PLYP-D3(BJ)": 11.75, "CCSD(T)": 11.89}, "agreement": "They agree on its sign, and span 0.45 eV (4% of ωB97M-V's).", "of_which_eV": {"zero-point": -0.14, "spin–orbit": 0.0}, "dissociation_energy_of_MoCp(NH2)2⁺_into_these_in_ωB97M-V_eV": 5.78}, {"dissociative attachment": "e⁻ + MoCp(NH2)2 → Mo(NH2)2⁻ + Cp", "eV": {"ωB97M-V": 2.91, "PBE0-D3(BJ)": 3.04, "r²SCAN-D4": 2.99, "B2GP-PLYP-D3(BJ)": 3.15, "CCSD(T)": 2.93}, "agreement": "They agree on its sign, and span 0.24 eV (8% of ωB97M-V's).", "of_which_eV": {"zero-point": -0.26, "spin–orbit": 0.0}, "dissociation_energy_of_MoCp(NH2)2⁻_into_these_in_ωB97M-V_eV": 3.38}, {"dissociative attachment": "e⁻ + MoCp(NH2)2 → Mo(NH2)2 + Cp⁻", "eV": {"ωB97M-V": 1.67, "PBE0-D3(BJ)": 1.6, "r²SCAN-D4": 1.56, "B2GP-PLYP-D3(BJ)": 1.73, "CCSD(T)": 1.69}, "agreement": "They agree on its sign, and span 0.17 eV (10% of ωB97M-V's).", "of_which_eV": {"zero-point": -0.21, "spin–orbit": 0.0}, "dissociation_energy_of_MoCp(NH2)2⁻_into_these_in_ωB97M-V_eV": 2.14}, {"ion pair": "e⁻ + MoCp(NH2)2 → Mo(NH2)2⁺ + Cp⁻ + e⁻", "eV": {"ωB97M-V": 8.51, "PBE0-D3(BJ)": 8.42, "r²SCAN-D4": 8.34, "B2GP-PLYP-D3(BJ)": 8.52, "CCSD(T)": 8.59}, "agreement": "They agree on its sign, and span 0.25 eV (3% of ωB97M-V's).", "of_which_eV": {"zero-point": -0.19, "spin–orbit": 0.0}}]}, {"parts": [{"species": "MoCp(NH2)", "name": "amido(cyclopentadienyl)molybdenum", "spins": {"MoCp(NH2)": "triplet", "MoCp(NH2)⁺": "quartet", "MoCp(NH2)⁻": "doublet"}, "in_ωB97M-V_eV": {"adiabatic ionisation energy": 6.0, "adiabatic electron affinity": 0.37}}, {"species": "NH2", "name": "amino radical", "spins": {"NH2": "doublet", "NH2⁺": "triplet", "NH2⁻": "singlet"}, "in_ωB97M-V_eV": {"adiabatic ionisation energy": 11.11, "adiabatic electron affinity": 0.67}}], "thresholds": [{"bond dissociation energy at 0 K": "MoCp(NH2)2 → MoCp(NH2) + NH2", "eV": {"ωB97M-V": 3.18, "PBE0-D3(BJ)": 3.13, "r²SCAN-D4": 3.14, "B2GP-PLYP-D3(BJ)": 3.1, "CCSD(T)": 3.14}, "agreement": "They agree on its sign, and span 0.08 eV (3% of ωB97M-V's).", "of_which_eV": {"zero-point": -0.24, "spin–orbit": 0.0}}, {"dissociative ionisation": "e⁻ + MoCp(NH2)2 → MoCp(NH2)⁺ + NH2 + 2 e⁻", "eV": {"ωB97M-V": 9.19, "PBE0-D3(BJ)": 9.04, "r²SCAN-D4": 9.05, "B2GP-PLYP-D3(BJ)": 9.11, "CCSD(T)": 9.19}, "agreement": "They agree on its sign, and span 0.15 eV (2% of ωB97M-V's).", "of_which_eV": {"zero-point": -0.19, "spin–orbit": 0.0}, "dissociation_energy_of_MoCp(NH2)2⁺_into_these_in_ωB97M-V_eV": 3.2}, {"dissociative ionisation": "e⁻ + MoCp(NH2)2 → MoCp(NH2) + NH2⁺ + 2 e⁻", "eV": {"ωB97M-V": 14.29, "PBE0-D3(BJ)": 14.22, "r²SCAN-D4": 14.23, "B2GP-PLYP-D3(BJ)": 14.18, "CCSD(T)": 14.27}, "agreement": "They agree on its sign, and span 0.11 eV (1% of ωB97M-V's).", "of_which_eV": {"zero-point": -0.31, "spin–orbit": 0.0}, "dissociation_energy_of_MoCp(NH2)2⁺_into_these_in_ωB97M-V_eV": 8.3}, {"dissociative attachment": "e⁻ + MoCp(NH2)2 → MoCp(NH2)⁻ + NH2", "eV": {"ωB97M-V": 2.81, "PBE0-D3(BJ)": 2.87, "r²SCAN-D4": 2.8, "B2GP-PLYP-D3(BJ)": 2.98, "CCSD(T)": 2.61}, "agreement": "They agree on its sign, and span 0.37 eV (13% of ωB97M-V's).", "of_which_eV": {"zero-point": -0.31, "spin–orbit": 0.0}, "dissociation_energy_of_MoCp(NH2)2⁻_into_these_in_ωB97M-V_eV": 3.29}, {"dissociative attachment": "e⁻ + MoCp(NH2)2 → MoCp(NH2) + NH2⁻", "eV": {"ωB97M-V": 2.51, "PBE0-D3(BJ)": 2.59, "r²SCAN-D4": 2.61, "B2GP-PLYP-D3(BJ)": 2.45, "CCSD(T)": 2.42}, "agreement": "They agree on its sign, and span 0.19 eV (8% of ωB97M-V's).", "of_which_eV": {"zero-point": -0.26, "spin–orbit": 0.0}, "dissociation_energy_of_MoCp(NH2)2⁻_into_these_in_ωB97M-V_eV": 2.99}, {"ion pair": "e⁻ + MoCp(NH2)2 → MoCp(NH2)⁺ + NH2⁻ + e⁻", "eV": {"ωB97M-V": 8.52, "PBE0-D3(BJ)": 8.5, "r²SCAN-D4": 8.52, "B2GP-PLYP-D3(BJ)": 8.47, "CCSD(T)": 8.47}, "agreement": "They agree on its sign, and span 0.05 eV (1% of ωB97M-V's).", "of_which_eV": {"zero-point": -0.2, "spin–orbit": 0.0}}]}], "notes": ["In ωB97M-V the lowest dissociative ionisation here is e⁻ + MoCp(NH2)2 → MoCp(NH2)⁺ + NH2 + 2 e⁻, at 9.19 eV. It's the lowest in the other methods too.", "In ωB97M-V the lowest dissociative attachment here is e⁻ + MoCp(NH2)2 → Mo(NH2)2 + Cp⁻, at 1.67 eV. It's the lowest in the other methods too."]}, "structures": [{"species": "MoCp(NH2)2", "spin": "quartet", "⟨S²⟩_in_ωB97M-V": 3.76, "spins_relaxed": ["doublet", "quartet"], "electronic_energies_of_other_low_spins_over_this_one_eV": {"doublet": {"ωB97M-V": -0.01, "PBE0-D3(BJ)": 0.15, "r²SCAN-D4": 0.12, "B2GP-PLYP-D3(BJ)": 0.03}}, "starts_relaxed": {"by the learned potential": 66, "by DFT": 2}, "in_ωB97X-D3(BJ)": {"parts": [{"part": "Mo", "count": 1, "Hirshfeld_charge_e": 0.53, "Hirshfeld_spin": 2.43}, {"part": "Cp", "count": 1, "distances_Å": {"Mo–C": [2.361, 2.361, 2.369, 2.391, 2.392]}, "Hirshfeld_charge_e": -0.08, "Hirshfeld_spin": 0.23}, {"part": "NH2", "count": 2, "distances_Å": {"Mo–N": 1.989}, "Hirshfeld_charge_e": -0.22, "Hirshfeld_spin": 0.17}], "angles_degrees": {"Cp–Mo–N": [136], "N–Mo–N": [88]}, "zero_point_energy_eV": 3.708, "atoms_Å": "Mo 0.000 0.000 0.000; C 1.706 -1.378 0.954; C 2.312 -0.205 0.435; C 1.824 0.917 1.186; C 0.920 0.431 2.166; C 0.815 -0.982 1.996; H 1.866 -2.397 0.602; H 3.040 -0.160 -0.375; H 2.119 1.957 1.043; H 0.376 1.030 2.897; H 0.191 -1.650 2.589; N -1.523 1.260 -0.220; H -2.181 1.248 -0.988; H -1.756 2.022 0.403; N -0.566 -0.894 -1.684; H -1.362 -0.623 -2.247; H -0.103 -1.679 -2.122"}}, {"species": "MoCp(NH2)2⁺", "spin": "triplet", "⟨S²⟩_in_ωB97M-V": 2.02, "spins_relaxed": ["singlet", "triplet", "quintet"], "electronic_energies_of_other_low_spins_over_this_one_eV": {"singlet": {"ωB97M-V": 0.09, "PBE0-D3(BJ)": 0.34, "r²SCAN-D4": 0.43, "B2GP-PLYP-D3(BJ)": 0.15}}, "starts_relaxed": {"by the learned potential": 64, "by DFT": 5}, "in_ωB97X-D3(BJ)": {"parts": [{"part": "Mo", "count": 1, "Hirshfeld_charge_e": 0.76, "Hirshfeld_spin": 1.82}, {"part": "Cp", "count": 1, "distances_Å": {"Mo–C": [2.346, 2.36, 2.374, 2.405, 2.427]}, "Hirshfeld_charge_e": 0.26, "Hirshfeld_spin": 0.1}, {"part": "NH2", "count": 2, "distances_Å": {"Mo–N": 1.907}, "Hirshfeld_charge_e": -0.01, "Hirshfeld_spin": 0.04}], "angles_degrees": {"Cp–Mo–N": [124, 130], "N–Mo–N": [106]}, "zero_point_energy_eV": 3.785, "atoms_Å": "Mo 0.000 0.000 0.000; C 1.715 -1.438 0.940; C 2.349 -0.288 0.430; C 1.853 0.851 1.160; C 0.941 0.385 2.145; C 0.804 -1.022 1.969; H 1.851 -2.462 0.591; H 3.084 -0.255 -0.375; H 2.169 1.885 1.012; H 0.411 0.997 2.877; H 0.166 -1.683 2.559; N -1.380 1.316 0.003; H -1.683 1.838 -0.817; H -1.829 1.707 0.827; N -0.312 -1.069 -1.553; H -1.231 -1.385 -1.857; H 0.399 -1.547 -2.098"}}, {"species": "MoCp(NH2)2⁻", "spin": "triplet", "⟨S²⟩_in_ωB97M-V": 2.01, "spins_relaxed": ["singlet", "triplet", "quintet"], "electronic_energies_of_other_low_spins_over_this_one_eV": {"singlet": {"ωB97M-V": 0.03, "PBE0-D3(BJ)": 0.04, "r²SCAN-D4": 0.05, "B2GP-PLYP-D3(BJ)": 0.01, "note": "This is a mixture of spins (⟨S²⟩ is 0.45 in ωB97M-V), so the pure singlet's gap may differ much."}}, "starts_relaxed": {"by the learned potential": 90, "by DFT": 6}, "in_ωB97X-D3(BJ)": {"parts": [{"part": "Mo", "count": 1, "Hirshfeld_charge_e": 0.27, "Hirshfeld_spin": 1.56}, {"part": "Cp", "count": 1, "distances_Å": {"Mo–C": [2.303, 2.355, 2.357, 2.397, 2.399]}, "Hirshfeld_charge_e": -0.56, "Hirshfeld_spin": 0.21}, {"part": "NH2", "count": 2, "distances_Å": {"Mo–N": 2.051}, "Hirshfeld_charge_e": -0.36, "Hirshfeld_spin": 0.11}], "angles_degrees": {"Cp–Mo–N": [136], "N–Mo–N": [88]}, "zero_point_energy_eV": 3.602, "atoms_Å": "Mo 0.000 0.000 0.000; C 1.677 -1.371 0.924; C 2.343 -0.197 0.467; C 1.850 0.910 1.226; C 0.883 0.414 2.146; C 0.729 -1.002 1.942; H 1.823 -2.379 0.531; H 3.103 -0.145 -0.313; H 2.171 1.947 1.119; H 0.311 1.017 2.855; H 0.146 -1.685 2.560; N -1.604 1.262 -0.202; H -2.297 1.181 -0.937; H -1.883 2.006 0.423; N -0.632 -0.955 -1.701; H -1.472 -0.705 -2.210; H -0.228 -1.776 -2.130"}}], "notes_on_the_results": {"doubts": ["The doublet of MoCp(NH2)2 lies too close to its quartet to be sure of its spin.", "The singlet of MoCp(NH2)2⁺ lies too close to its triplet to be sure of its spin.", "The singlet of MoCp(NH2)2⁻ lies too close to its triplet to be sure of its spin.", "In the reference determinant of B2GP-PLYP-D3(BJ), Mo(NH2)2⁻ is a mixture of spins (⟨S²⟩ is 4.19, against 3.75 for a pure quartet), which makes B2GP-PLYP-D3(BJ) less sure.", "In the reference determinant of CCSD(T), MoCp(NH2)⁻ is a mixture of spins (⟨S²⟩ is 0.99, against 0.75 for a pure doublet), which makes CCSD(T) and B2GP-PLYP-D3(BJ) less sure.", "In B2GP-PLYP-D3(BJ), MoCp(NH2)⁻ slid away from the electronic state that it started in.", "In the reference determinant of CCSD(T), MoCp(NH2)2⁺ at the neutral's structure is a mixture of spins (⟨S²⟩ is 2.27, against 2.00 for a pure triplet), which makes CCSD(T) and B2GP-PLYP-D3(BJ) less sure."]}, "run_times": ["search over shapes, conformers and spins, with the learned potential OrbMol-v2, 3 runs (7 to 17 atoms): 43 to 128 s each on 4 vCPUs (AMD EPYC, Intel Xeon).", "ωB97X-D3(BJ) relaxations of a neutral species, with its vibrations, and its single points in four functionals and with spin–orbit coupling, and its ions at that structure, its Hartree–Fock orbitals and its dipole in small fields, in PySCF, 2 runs (14 to 17 atoms): 1,666 to 1,723 s each on 8 vCPUs (AMD EPYC, Intel Xeon).", "CCSD(T) in a quadruple-zeta basis, in PySCF, 6 runs (17 atoms): 5,630 to 14,612 s each on 32 vCPUs (AMD EPYC, Intel Xeon).", "search over the ions' shapes, conformers and spins, with the learned potential OrbMol-v2, 5 runs (3 to 17 atoms): 16 to 249 s each on 4 vCPUs (AMD EPYC, Intel Xeon).", "ωB97X-D3(BJ) relaxations of a cation, with its vibrations, and its single points in four functionals and with spin–orbit coupling, in PySCF, 2 runs (14 to 17 atoms): 1,072 to 2,386 s each on 8 vCPUs (AMD EPYC).", "ωB97X-D3(BJ) relaxations of an anion, with its vibrations, and its single points in four functionals and with spin–orbit coupling, in PySCF, 2 runs (14 to 17 atoms): 1,580 to 3,473 s each on 8 vCPUs (AMD EPYC, Intel Xeon).", "ωB97X-D3(BJ) relaxations of a neutral species, with its vibrations, and its single points in four functionals and with spin–orbit coupling, and its ions at that structure, its Hartree–Fock orbitals and its dipole in small fields, in PySCF, 3 runs (3 to 10 atoms): 36 to 1,489 s each on 4 vCPUs (AMD EPYC).", "CCSD(T) in a quadruple-zeta basis, in PySCF, 9 runs (7 to 10 atoms): 145 to 548 s each on 8 vCPUs (AMD EPYC, Intel Xeon).", "ωB97X-D3(BJ) relaxations of a cation, with its vibrations, and its single points in four functionals and with spin–orbit coupling, in PySCF, 3 runs (3 to 10 atoms): 22 to 688 s each on 4 vCPUs (AMD EPYC).", "ωB97X-D3(BJ) relaxations of an anion, with its vibrations, and its single points in four functionals and with spin–orbit coupling, in PySCF, 3 runs (3 to 10 atoms): 26 to 899 s each on 4 vCPUs (AMD EPYC).", "CCSD(T) in a quadruple-zeta basis, in PySCF, 6 runs (14 atoms): 3,610 to 9,939 s each on 16 vCPUs (AMD EPYC, Intel Xeon).", "CCSD(T) in a quadruple-zeta basis, in PySCF, 3 runs (3 atoms): 9 to 10 s each on 4 vCPUs (AMD EPYC)."]}